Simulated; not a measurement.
{"formula": "Ti3In", "space_group": "P6_3/mmc", "property": "core-level shift in X-ray photoemission", "of": {"line": "Ti 2p", "reference": "titanium, in space group 194"}, "method": {"name": "r²SCAN without spin–orbit coupling, with a core electron lifted to the Fermi level on one atom in a supercell of 48 atoms, and the valence electrons relaxed (ΔSCF). Our own script subtracts the reference crystal's result", "program": "VASP 6.6.1", "known_error": "In our tests on 43 lines of metals it missed the measured shifts by 0.3 eV on average, and Pd's and Pt's in intermetallics were about 0.6 too high."}, "notes": ["A positive shift is a higher binding energy than the reference's. The initial-state part is from the level's depth in the ground state, and the screening part is positive where the hole is screened less well than in the reference. Satellites, vibrations and surfaces are left out.", "The level's depth is from the crystal's own cell, and the screening part from two runs of the supercell with the same settings, with the hole and without. There the hole's atom is a species of its own, and the others may have softer PAW files.", "The reference was calculated at its measured structure.", "The remaining notes are on the crystal's structure and ground state.", "A real form can lie above another if it is made at high pressure or temperature. DFT can also misrank two forms, as r²SCAN puts rutile above anatase, and hcp Co above bcc."], "caution": "The crystal's structure or ground state is in some doubt; see the notes after the results.", "structure": {"cell": {"a": 5.9, "c": 4.771}, "sites": [["Ti", "6h", 0.8345, 0.669, 0.25], ["In", "2c", "1/3", "2/3", 0.25]], "relaxed_in": "r²SCAN", "starting_structure": "a calculated one from the Materials Project"}, "values": {"binding_energy_from_the_fermi_level_eV": 453.57, "binding_energy_shift_eV": -0.23, "initial_state_part_eV": -0.14, "screening_part_eV": -0.08, "counted_from": "the Fermi level", "reference_counted_from": "the Fermi level"}, "ground_state": {"method": "r²SCAN", "program": "our DFT code", "energy_above_hull_meV_per_atom": 20, "magnetic_order": "none"}, "notes_on_the_results": {"notes": ["The remaining notes are on the crystal's structure and ground state.", "The crystal lies 20 meV per atom above another structure of this formula, one from the Materials Project in space group I4/mmm."]}, "run_times": {"this_property": ["VASP, r²SCAN ground state with its core levels, 2 runs: 37 s (2 atoms, 6,776 k-points) and 2.4 min (8 atoms, 891 k-points) on 16 vCPUs.", "VASP, r²SCAN ΔSCF core-level binding energy from a ground state and a core-hole run, 2 runs: 8.3 min (36 atoms, 4×4×4 k-mesh) and 16 min (48 atoms, 36 k-points) on 16 vCPUs (AMD EPYC).", "Together these used 7.4 vCPU-hours.", "Its runs, timed or not, include those on its reference."]}}